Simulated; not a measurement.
{"formula": "SrLaRh2Ga4", "space_group": "Amm2", "property": "electric field gradients and quadrupole couplings", "method": {"name": "r²SCAN", "program": "dft", "known_error": "In our tests on 74 crystals, 83 quadrupole couplings of various elements lay typically 10% from the measured ones, and within 25% four times in five, though small ones can be far off."}, "notes": ["The gradients are for atoms at rest. Vzz is the tensor's principal value of largest size. A coupling is the size of eQVzz/h, for the isotope's tabulated quadrupole moment Q (Stone, IAEA, INDC(NDS)-0833, 2021). A site's number counts its element's sites in the structure's order."], "caution": "Some of these results are doubtful; see the notes after them.", "values": {"sites": {"Sr": {"Vzz_1e21_V_per_m2": -6.5, "asymmetry": 1.0, "isotope": "87Sr", "quadrupole_coupling_size_MHz": 47.9, "highest_NQR_line_MHz": 7.3}, "La": {"Vzz_1e21_V_per_m2": 9.39, "asymmetry": 0.46, "isotope": "139La", "quadrupole_coupling_size_MHz": 46.8, "highest_NQR_line_MHz": 9.8}, "Rh1": {"Vzz_1e21_V_per_m2": 8.4, "asymmetry": 0.02}, "Rh2": {"Vzz_1e21_V_per_m2": 12.0, "asymmetry": 0.16}, "Ga1": {"Vzz_1e21_V_per_m2": 6.96, "asymmetry": 0.15, "Vzz_axis": "along c", "isotope": "69Ga", "quadrupole_coupling_size_MHz": 28.8, "highest_NQR_line_MHz": 14.4}, "Ga2": {"Vzz_1e21_V_per_m2": 7.05, "asymmetry": 0.08, "Vzz_axis": "at 74° to its shortest bond (to Rh)", "isotope": "69Ga", "quadrupole_coupling_size_MHz": 29.2, "highest_NQR_line_MHz": 14.6}}}, "structure": {"cell": {"a": 7.329, "b": 4.188, "c": 10.702}, "sites": [["Sr", "2a", 0, 0, 0], ["La", "2b", 0.5, 0, 0.112], ["Rh", "2a", 0, 0, 0.2727], ["Rh", "2b", 0.5, 0, 0.847], ["Ga", "4c", 0.193, 0, 0.7237], ["Ga", "4c", 0.3045, 0, 0.3882]], "relaxed_in": "r²SCAN", "starting_structure": "a calculated one from the Open Quantum Materials Database"}, "ground_state": {"method": "r²SCAN", "program": "dft", "energy_above_hull_meV_per_atom": 61, "magnetic_order": "none"}, "notes_on_the_results": {"notes": ["By Löwdin's projections, Ga1's p orbital along the axis of Vzz holds 0.68 electrons, and the two across it 0.73 each on average; Ga2's p orbital along the axis of Vzz holds 0.67 electrons, and the two across it 0.73 each on average. These counts move charge from anions to cations, so they compare only between sites with like neighbours, and to about 0.03 electron. In our tests an imbalance of under 0.2 electron followed the gradient poorly.", "At Sr, La, Rh1 and Rh2, a coarser mesh of k-points may change the gradient by up to a quarter, or by 0.04 × 10²¹ V/m² where it is small.", "Where the asymmetry is near 1, Vzz's sign and axis say little."]}, "run_times": {"this_property": ["r²SCAN single point with electric field gradients, 2 runs (8 atoms): 21 s (1,344 k-points) and 24 s (2,520 k-points) on 16 vCPUs (AMD EPYC).", "r²SCAN single point (8 atoms, 540 k-points): 50 s on 4 vCPUs (AMD EPYC).", "Together these used 15 vCPU-minutes."]}}